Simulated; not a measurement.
{"formula": "AgPbSbS3", "space_group": "P2_1/c", "property": "band gap", "method": {"name": "HSE06, without phonons or spin–orbit coupling, but for the values that name the coupling", "program": "dft", "known_error": "In our tests on 56 compounds of Tl, Pb or Bi, HSE06 without spin–orbit coupling missed the measured gap by 0.5 eV on average, and was usually too wide."}, "notes": ["HSE06's band edges were sought on its k-mesh, at points where the ground state's bands lie at or near their edges, and where its own levels pointed to a narrower gap. So a place that symmetry doesn't fix is usually taken from those bands, and is only rough.", "The change that spin–orbit coupling makes to the gap is from HSE06 made self-consistent with it.", "HSE06's band edges weren't searched for again with the coupling, so its gap with that may really be narrower.", "In our tests on 16 gaps under 4 eV, HSE06 with the coupling was 0.2 eV narrower than measured on average, and it can be 1 eV narrower in an ionic crystal.", "Coordinates of k are in the reciprocal axes of the conventional cell."], "caution": "The crystal's structure or ground state is in some doubt; see the notes after the results.", "values": {"band_gap_eV": 1.89, "gap_type": "indirect", "valence_top_at": "near k = (0.46, 0.03, −0.17)", "conduction_bottom_at": "zone-boundary point k = (0.5, 0, 0)", "least_direct_gap_eV": 1.93, "least_direct_gap_at": "near k = (0.46, 0, −0.08)", "band_gap_with_spin_orbit_eV": 1.62, "least_direct_gap_with_spin_orbit_eV": 1.66}, "measured": ["Measured: band gap 1.5 eV (freieslebenite)."], "structure": {"cell": {"a": 6.054, "b": 12.872, "c": 7.619, "beta": 91.17}, "sites": [["Ag", "4e", 0.2177, 0.2375, 0.3808], ["Pb", "4e", 0.2614, 0.5845, 0.353], ["Sb", "4e", 0.2655, 0.5899, 0.8622], ["S", "4e", 0.1304, 0.1272, 0.6427], ["S", "4e", 0.266, 0.057, 0.1496], ["S", "4e", 0.3543, 0.7203, 0.6381]], "relaxed_in": "r²SCAN", "starting_structure": "a measured one from the Crystallography Open Database"}, "ground_state": {"method": "r²SCAN", "program": "dft", "energy_above_hull_meV_per_atom": 6, "band_gap_eV": 1.46, "band_gap_with_spin_orbit_eV": 1.18, "magnetic_order": "none"}, "notes_on_the_results": {"notes": ["At their nearest, the two edges' k-points lie 0.15 Å⁻¹ apart.", "The remaining notes are on the crystal's structure and ground state.", "Learned potentials relaxed some other structures of this formula and put them higher, and DFT didn't calculate them, so one may still be lower.", "The ground state's band edges weren't searched for again with spin–orbit coupling, so its gap with that may be too wide."]}, "run_times": {"this_property": ["HSE06 single point with band energies (24 atoms, 24 k-points, bands at 7 k-points): 45 s on 32 vCPUs (AMD EPYC).", "HSE06 single point with band energies (24 atoms, 6 k-points, bands at 3 k-points): 21 s on 16 vCPUs (AMD EPYC).", "HSE06+SOC single point with band energies (24 atoms, 6 k-points, bands at 3 k-points): 97 s on 32 vCPUs (AMD EPYC).", "Together these used 81 vCPU-minutes."]}}